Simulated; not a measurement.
{"series": "recombinative desorption, as the cover of the other sites changes (reaction: H* + H* → H₂(g); crystal: Ge₀.₈₇₅Sn₀.₁₂₅; face: (001)-2×1; strain: that of growth on Ge; at neighbouring atoms of two dimers in one row (Ge–H and Ge–H))", "what_changes": "the cover of the other sites", "about": "These values are gathered from the members' own records, and the series may have further members that aren't given here. A pair of members is compared in the methods that have both. The methods disagree on it if two put it in opposite orders, each by more than any stated margin, and it's otherwise too close to tell if one is within that margin. Signs are counted likewise. A percentage is null where the mean size is within the margin. Agreement between methods doesn't show that they're right.", "quantities": [{"quantity": "the barrier from the lowest earlier minimum on the surface to the saddle, in eV", "methods_and_checks": ["Plane-wave PAW DFT on slabs in the DFT code, with no zero-point terms. A learned potential proposed the structures, r²SCAN+rVV10 converged them, and any other method is a single point on those. This sort of step missed our check against measurements. Against 6 measured barriers to the desorption of H₂ from Si, Ge and diamond, and of HCl and HBr from Ge, with zero-point terms added and the lowest of our mechanisms for each, r²SCAN+rVV10 was off by 0.33 eV on average (15% of their mean size), and too high in 4. On the same structures the error was 0.34 eV (15%) in HSE06-D3(BJ), 0.43 eV (19%) in rev-vdW-DF2, 0.49 eV (21%) in RPBE. Of 8 differences over 0.3 eV between those cases, r²SCAN+rVV10 had the right sign in 8, and was off by 0.63 eV (39%) on average. Most of the references rest on desorption peaks with an assumed prefactor, and are uncertain by about 15%. The largest misses, on diamond, are each for one mechanism. RPBE has no dispersion term, so can put a state that dispersion binds, as it does a large adsorbed molecule, far too high. The methods' agreement is therefore also counted without it."], "members": [{"member": "H", "r²SCAN+rVV10": 1.49, "HSE06-D3(BJ)": 1.52, "rev-vdW-DF2": 1.1, "RPBE": 1.13}, {"member": "none", "note": "Its own record lists a doubt.", "r²SCAN+rVV10": 1.35, "HSE06-D3(BJ)": 1.41, "rev-vdW-DF2": 1.08, "RPBE": 1.12}], "agreement": {"margin": 0.03, "all methods but RPBE": {"on_each_member's_sign": {"agree": 2, "disagree": 0}, "on_each_pair's_order": {"agree": 0, "disagree": 0, "too_close_to_tell": 1}}, "all methods": {"on_each_member's_sign": {"agree": 2, "disagree": 0}, "on_each_pair's_order": {"agree": 0, "disagree": 0, "too_close_to_tell": 1}}, "HSE06-D3(BJ) against r²SCAN+rVV10": {"on_each_member's_sign": {"agree": 2, "disagree": 0}, "on_each_pair's_order": {"agree": 1, "disagree": 0}, "mean_difference": 0.045, "mean_absolute_difference_as_percent_of_the_mean_size": 3.2, "mean_absolute_difference_in_changes_between_members_as_percent_of_their_mean_size": 21.4}, "rev-vdW-DF2 against r²SCAN+rVV10": {"on_each_member's_sign": {"agree": 2, "disagree": 0}, "on_each_pair's_order": {"agree": 0, "disagree": 0, "too_close_to_tell": 1}, "mean_difference": -0.33, "mean_absolute_difference_as_percent_of_the_mean_size": 23.2, "mean_absolute_difference_in_changes_between_members_as_percent_of_their_mean_size": 85.7}, "RPBE against r²SCAN+rVV10": {"on_each_member's_sign": {"agree": 2, "disagree": 0}, "on_each_pair's_order": {"agree": 0, "disagree": 0, "too_close_to_tell": 1}, "mean_difference": -0.295, "mean_absolute_difference_as_percent_of_the_mean_size": 20.8, "mean_absolute_difference_in_changes_between_members_as_percent_of_their_mean_size": 92.9}}}, {"quantity": "the largest rise on the whole way from the reactants to the products, any desorption included, in eV", "methods_and_checks": ["Plane-wave PAW DFT on slabs in the DFT code, with no zero-point terms. A learned potential proposed the structures, r²SCAN+rVV10 converged them, and any other method is a single point on those. This sort of step missed our check against measurements. Against 6 measured barriers to the desorption of H₂ from Si, Ge and diamond, and of HCl and HBr from Ge, with zero-point terms added and the lowest of our mechanisms for each, r²SCAN+rVV10 was off by 0.33 eV on average (15% of their mean size), and too high in 4. On the same structures the error was 0.34 eV (15%) in HSE06-D3(BJ), 0.43 eV (19%) in rev-vdW-DF2, 0.49 eV (21%) in RPBE. Of 8 differences over 0.3 eV between those cases, r²SCAN+rVV10 had the right sign in 8, and was off by 0.63 eV (39%) on average. Most of the references rest on desorption peaks with an assumed prefactor, and are uncertain by about 15%. The largest misses, on diamond, are each for one mechanism. RPBE has no dispersion term, so can put a state that dispersion binds, as it does a large adsorbed molecule, far too high. The methods' agreement is therefore also counted without it."], "members": [{"member": "H", "r²SCAN+rVV10": 1.49, "HSE06-D3(BJ)": 1.52, "rev-vdW-DF2": 1.1, "RPBE": 1.13}, {"member": "none", "note": "Its own record lists a doubt.", "r²SCAN+rVV10": 1.35, "HSE06-D3(BJ)": 1.41, "rev-vdW-DF2": 1.08, "RPBE": 1.12}], "agreement": {"margin": 0.03, "all methods but RPBE": {"on_each_member's_sign": {"agree": 2, "disagree": 0}, "on_each_pair's_order": {"agree": 0, "disagree": 0, "too_close_to_tell": 1}}, "all methods": {"on_each_member's_sign": {"agree": 2, "disagree": 0}, "on_each_pair's_order": {"agree": 0, "disagree": 0, "too_close_to_tell": 1}}, "HSE06-D3(BJ) against r²SCAN+rVV10": {"on_each_member's_sign": {"agree": 2, "disagree": 0}, "on_each_pair's_order": {"agree": 1, "disagree": 0}, "mean_difference": 0.045, "mean_absolute_difference_as_percent_of_the_mean_size": 3.2, "mean_absolute_difference_in_changes_between_members_as_percent_of_their_mean_size": 21.4}, "rev-vdW-DF2 against r²SCAN+rVV10": {"on_each_member's_sign": {"agree": 2, "disagree": 0}, "on_each_pair's_order": {"agree": 0, "disagree": 0, "too_close_to_tell": 1}, "mean_difference": -0.33, "mean_absolute_difference_as_percent_of_the_mean_size": 23.2, "mean_absolute_difference_in_changes_between_members_as_percent_of_their_mean_size": 85.7}, "RPBE against r²SCAN+rVV10": {"on_each_member's_sign": {"agree": 2, "disagree": 0}, "on_each_pair's_order": {"agree": 0, "disagree": 0, "too_close_to_tell": 1}, "mean_difference": -0.295, "mean_absolute_difference_as_percent_of_the_mean_size": 20.8, "mean_absolute_difference_in_changes_between_members_as_percent_of_their_mean_size": 92.9}}}, {"quantity": "the reaction energy, in eV", "methods_and_checks": ["Plane-wave PAW DFT on slabs in the DFT code, with no zero-point terms. A learned potential proposed the structures, r²SCAN+rVV10 converged them, and any other method is a single point on those. This sort of step missed our check against measurements. Against 6 measured barriers to the desorption of H₂ from Si, Ge and diamond, and of HCl and HBr from Ge, with zero-point terms added and the lowest of our mechanisms for each, r²SCAN+rVV10 was off by 0.33 eV on average (15% of their mean size), and too high in 4. On the same structures the error was 0.34 eV (15%) in HSE06-D3(BJ), 0.43 eV (19%) in rev-vdW-DF2, 0.49 eV (21%) in RPBE. Of 8 differences over 0.3 eV between those cases, r²SCAN+rVV10 had the right sign in 8, and was off by 0.63 eV (39%) on average. Most of the references rest on desorption peaks with an assumed prefactor, and are uncertain by about 15%. The largest misses, on diamond, are each for one mechanism. RPBE has no dispersion term, so can put a state that dispersion binds, as it does a large adsorbed molecule, far too high. The methods' agreement is therefore also counted without it."], "members": [{"member": "H", "r²SCAN+rVV10": 1.5, "HSE06-D3(BJ)": 1.51, "rev-vdW-DF2": 1.01, "RPBE": 0.87}, {"member": "none", "note": "Its own record lists a doubt.", "r²SCAN+rVV10": 1.08, "HSE06-D3(BJ)": 1.0, "rev-vdW-DF2": 0.68, "RPBE": 0.54}], "agreement": {"margin": 0.03, "all methods but RPBE": {"on_each_member's_sign": {"agree": 2, "disagree": 0}, "on_each_pair's_order": {"agree": 1, "disagree": 0}}, "all methods": {"on_each_member's_sign": {"agree": 2, "disagree": 0}, "on_each_pair's_order": {"agree": 1, "disagree": 0}}, "HSE06-D3(BJ) against r²SCAN+rVV10": {"on_each_member's_sign": {"agree": 2, "disagree": 0}, "on_each_pair's_order": {"agree": 1, "disagree": 0}, "mean_difference": -0.035, "mean_absolute_difference_as_percent_of_the_mean_size": 3.5, "mean_absolute_difference_in_changes_between_members_as_percent_of_their_mean_size": 21.4}, "rev-vdW-DF2 against r²SCAN+rVV10": {"on_each_member's_sign": {"agree": 2, "disagree": 0}, "on_each_pair's_order": {"agree": 1, "disagree": 0}, "mean_difference": -0.445, "mean_absolute_difference_as_percent_of_the_mean_size": 34.5, "mean_absolute_difference_in_changes_between_members_as_percent_of_their_mean_size": 21.4}, "RPBE against r²SCAN+rVV10": {"on_each_member's_sign": {"agree": 2, "disagree": 0}, "on_each_pair's_order": {"agree": 1, "disagree": 0}, "mean_difference": -0.585, "mean_absolute_difference_as_percent_of_the_mean_size": 45.3, "mean_absolute_difference_in_changes_between_members_as_percent_of_their_mean_size": 21.4}}}]}